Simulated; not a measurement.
{"formula": "Ta2Pd9Al", "space_group": "P4/mmm", "property": "optical response and colour of a metal", "method": {"name": "r²SCAN", "program": "dft", "known_error": "In our tests on 21 metals, its reflectance near 633 nm missed the measured one by 4 percentage points in the median, but by 19 to 28 in copper, TiN and AuAl₂, and in an earlier test by 38 in VN."}, "notes": ["The spectrum is that of independent particles, without local fields or spin–orbit coupling. The free electrons' damping isn't calculated, but taken as 0.1 eV. The transitions between bands are smeared by 0.1 eV, and their lifetimes, which would smooth peaks and dips, are left out.", "A reflectance is a flat surface's at normal incidence, and the colour is that of its mirror reflection in daylight. They and ε are means over polarisations. The film is free-standing and has that mean ε, and the sunlight is AM1.5G. The sphere is far smaller than the wavelength, and a value for a range is a mean over photon energy.", "The lowest plasmon is taken as the first energy at which ε₁ rises through zero with an ε₂ under 2, or under 5 if that zero is sharp. The strongest peak of energy loss can lie far higher. Over 8 eV ε₁ often grazes zero, so the plasmon can be many eV wide, and another zero could have counted. Its energy hasn't been tested against measurement."], "structure": {"cell": {"a": 3.914, "c": 11.754}, "sites": [["Ta", "2g", 0, 0, 0.3266], ["Pd", "1c", 0.5, 0.5, 0], ["Pd", "2e", 0, 0.5, 0.5], ["Pd", "2h", 0.5, 0.5, 0.335], ["Pd", "4i", 0, 0.5, 0.1679], ["Al", "1a", 0, 0, 0]], "relaxed_in": "r²SCAN", "starting_structure": "a calculated one from the Alexandria database"}, "values": {"unscreened_plasma_energy_of_free_electrons_eV": 2.59, "least_unscreened_plasma_energy_over_polarisations_eV": 2.04, "polarisation_of_plasmon_and_onset": "across c", "lowest_plasmon_eV": 21.21, "interband_onset_eV": null, "reflectance_percent": {"450 nm": 61, "550 nm": 64, "633 nm": 60, "650 nm": 60}, "permittivity_at_633_nm": {"ε1": 15, "ε2": 39}, "interband_ε2": {"0.5 eV": 23, "0.75 eV": 19, "1 eV": 25, "1.25 eV": 27, "1.5 eV": 33, "2 eV": 39, "3 eV": 22, "5 eV": 7.4}, "colour_CIELAB": {"L*": 83, "a*": -2, "b*": 1, "C*": 3}, "sunlight_absorbed_by_an_opaque_piece_percent": 42, "daylight_through_a_10_nm_film_percent": 10, "width_of_hyperbolic_range_eV": 0.0, "absorption_of_a_small_sphere_in_water_um2_per_um3": {"400 to 700 nm": 8.6, "700 to 1350 nm": 2.3}, "mean_interband_ε2_from_800_to_2500_nm": 25}, "ground_state": {"method": "r²SCAN", "program": "dft", "energy_above_hull_meV_per_atom": 49, "magnetic_order": "none"}, "notes_on_the_results": {"notes": ["The free electrons' plasma energy is 2.59 eV (2.8 across c and 2.0 along c). The plasmon is given for light polarised across c, where the crystal conducts best. That polarisation's ε₁ first rises through zero at 0.49 eV, but with an ε₂ of 25 that is too damped to count as a plasmon. The lowest zero that is sharp, or has little loss, is the plasmon at 21.21 eV.", "Up to 8 eV, the mean ε₂ of the transitions between bands has a local peak of 41 at 2.1 eV. For light polarised across c, the ε₂ of the transitions between bands is already over 1 at 0.3 eV, the lowest energy that is looked at, so no onset is given. A clear window, in which it stays under 1 just above the plasmon, is looked for only where the plasmon lies under 5 eV.", "The absorption of a small sphere of it in water has no strong, clear peak between 0.5 and 5 eV, but rises to 72 μm² per μm³ by 5 eV. The sphere's plasmon needs ε₁ near −3.5 and a small ε₂.", "From 2.27 eV to 2.52 eV, ε₁ is negative for one polarisation and positive for another, and that is the widest of several such stretches. But to count as hyperbolic it has to be larger in size than ε₂ in both, and no such range is 0.05 eV wide. Within that stretch it comes nearest at 2.40 eV, where ε is −4.9 + 34i across c and 2.5 + 32i along c."]}, "run_times": {"this_property": ["r²SCAN single point with independent-particle optics (12 atoms, 324 k-points, 162-point k-mesh for the optics, 207 bands, k·p interpolation between the k-points): 3.2 min on 4 vCPUs (Intel Xeon)."]}}